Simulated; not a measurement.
{"formula": "Pd2Ag5", "space_group": "C2/m", "property": "electric field gradients and quadrupole couplings", "method": {"name": "r²SCAN", "program": "our DFT code", "known_error": "In our tests on 74 crystals, 83 quadrupole couplings of various elements lay typically 10% from the measured ones, and within 25% four times in five, though small ones can be far off."}, "notes": ["The gradients are for atoms at rest. Vzz is the tensor's principal value of largest size. A coupling is the size of eQVzz/h, for the isotope's tabulated quadrupole moment Q (Stone, IAEA, INDC(NDS)-0833, 2021). A site's number counts its element's sites in the structure's order.", "The gradient at Pd is what is left of large parts that cancel. In our repeats of gradients over 0.3 × 10²¹ V/m² that passed our other checks, our DFT code's and VASP's sizes differed by over a quarter at 3 of 36 sites of Pd and 12 of 55 of Pt."], "caution": "Some of these results are doubtful; see the notes after them.", "values": {"sites": {"Pd": {"Vzz_1e21_V_per_m2": -0.55, "asymmetry": 0.83, "Vzz_axis": "at 15° to its shortest bond (to Pd)", "isotope": "105Pd", "quadrupole_coupling_size_MHz": 8.81, "highest_NQR_line_MHz": 2.4}, "Ag1": {"Vzz_1e21_V_per_m2": 2.87, "asymmetry": 0.27}, "Ag2": {"Vzz_1e21_V_per_m2": 1.33, "asymmetry": 0.04}, "Ag3": {"Vzz_1e21_V_per_m2": -1.44, "asymmetry": 0.19}}}, "structure": {"cell": {"a": 9.022, "b": 4.053, "c": 6.378, "beta": 98.09}, "sites": [["Pd", "4i", 0.429, 0, 0.287], ["Ag", "2a", 0, 0, 0], ["Ag", "4i", 0.1417, 0, 0.43], ["Ag", "4i", 0.2859, 0, 0.8569]], "relaxed_in": "r²SCAN", "starting_structure": "a calculated one from the Alexandria database"}, "ground_state": {"method": "r²SCAN", "program": "our DFT code", "energy_above_hull_meV_per_atom": 0, "magnetic_order": "none"}, "notes_on_the_results": {"notes": ["At Pd, a coarser mesh of k-points changes the gradient by 5%.", "By Löwdin's projections, Pd's d orbitals hold 9.57 electrons, and dxy + dx²−y² − (dxz + dyz)/2 − dz² is +0.02, with z along the axis of Vzz. These counts move charge from anions to cations, so they compare only between sites with like neighbours, and to about 0.03 electron. A positive imbalance makes Vzz more positive, but uneven p orbitals, which aren't counted, often outweigh it.", "At Ag1, Ag2 and Ag3, a coarser mesh of k-points may change the gradient by up to a quarter, or by 0.04 × 10²¹ V/m² where it is small.", "Where the asymmetry is near 1, Vzz's sign and axis say little."]}, "run_times": {"this_property": ["Our DFT code, r²SCAN single point with electric field gradients, 2 runs (7 atoms): 20 s (1,600 k-points) and 42 s (3,520 k-points) on 16 vCPUs (AMD EPYC).", "Our DFT code, r²SCAN single point (7 atoms, 784 k-points): 15 s on 16 vCPUs (AMD EPYC).", "Together these used 21 vCPU-minutes."]}}